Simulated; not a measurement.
{"formula": "WCo3", "space_group": "Pmmn", "property": "plasma frequency and Fermi velocity", "method": {"name": "r²SCAN", "program": "The DFT code and BoltzTraP2 26.3.1", "known_error": "In our tests on 28 metals, its plasma frequencies missed the measured ones by 13% in the median and were mostly too high, most of all in the magnets Fe and FeSn, at 1.7 and 2.6 times the measured."}, "notes": ["BoltzTraP2 interpolated the bands from 1296 irreducible k-points. The sums over the Fermi surface are at 300 K, without spin–orbit coupling. The plasma frequency is Drude's, unscreened. All electrons are taken to have one mean free path λ, which isn't calculated. Correlations that make electrons heavier are left out.", "These are the figures of the magnetic order that is given, and can change much with that order.", "The remaining notes are on the crystal's structure and ground state.", "r²SCAN puts the magnetic metals Cr, Fe and Co too low in energy beside many of their compounds, so one that has been made can seem unstable, most of all where that element is among its competing phases.", "r²SCAN can give a metal moments that are too large, or that the real one lacks, and can choose the wrong order."], "structure": {"origin_choice": 2, "cell": {"a": 4.128, "b": 5.124, "c": 4.39}, "sites": [["W", "2a", 0.25, 0.25, 0.1619], ["Co", "2b", 0.25, 0.75, 0.1828], ["Co", "4e", 0.25, -0.0024, 0.6645]], "relaxed_in": "r²SCAN", "starting_structure": "a calculated one from the Alexandria database"}, "values": {"plasma_frequency_eV": 2.58, "rms_fermi_velocity_1e5_m_per_s": 2.18, "resistivity_times_mean_free_path_1e-16_ohm_m2": 17.8, "lowest_plasma_frequency_eV": 2.27, "highest_plasma_frequency_eV": 2.85, "resistivity_times_mean_free_path_along_best_axis_1e-16_ohm_m2": 14.8, "resistivity_times_mean_free_path_along_worst_axis_1e-16_ohm_m2": 23.8}, "ground_state": {"method": "r²SCAN", "program": "dft", "energy_above_hull_meV_per_atom": 105, "magnetic_order": "antiferromagnetic"}, "notes_on_the_results": {"notes": ["The plasma frequency is 2.85 eV along b, 2.60 along a and 2.27 along c, with a root mean square of 2.58.", "The resistivity times λ is 14.8 × 10⁻¹⁶ Ω m² along b, 16.9 along a and 23.8 along c, with a harmonic mean of 17.8.", "The remaining notes are on the crystal's structure and ground state.", "Another structure of this formula, a measured one (COD 1524836) in space group P6_3/mmc, lies 17 meV per atom below the crystal."]}, "run_times": {"this_property": ["r²SCAN single point with band energies, 11 runs (16 atoms, 448 k-points, spin-polarised): from 17 s (bands at 80 k-points) to 48 s (bands at 324 k-points) on 16 vCPUs, summing to 7.4 min.", "BoltzTraP2, band interpolation and Boltzmann transport, 4 runs (16 atoms, 20 bands): from 6 s (80 irreducible k-points) to 21 s (1,296 irreducible k-points) on 4 vCPUs (AMD EPYC), summing to 45 s.", "Together these used 2.0 vCPU-hours."]}}